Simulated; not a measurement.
{"formula": "CsBeUS4", "space_group": "P2_1/m", "property": "refractive index and optical absorption", "method": {"name": "r²SCAN+rVV10 by independent particles, moved to HSE06's gap, without excitons, local fields, phonons or spin–orbit coupling", "program": "dft", "known_error": "We have no test on magnets, and in our tests on 54 other crystals with direct gaps over 1.2 eV, it missed the refractive index measured below the gap by 3% on average."}, "notes": ["Spin–orbit coupling, which is left out, splits a partly filled f shell, and may change the gap and this spectrum markedly.", "The onsets share the error of HSE06's gap. We have no test on such magnets, and in our tests on four magnetic dioxides of actinides HSE06 missed the measured gap by 0.3 eV on average.", "The remaining notes are on the crystal's structure and ground state.", "A partly filled 5f shell has several states in r²SCAN, and a calculation can end in one that is up to 0.1 eV per atom above the lowest, with another gap and another ranking of the magnetic orders.", "The ground state's moments on uranium are the spins alone, without the orbital moments that spin–orbit coupling brings. The real moments on uranium, and their order, may be quite different, or they may vanish.", "r²SCAN puts the filled 5f levels of uranium too high and the empty ones too low, so the real gap may be much wider than r²SCAN's.", "The ground state's two gaps alone don't show whether spin–orbit coupling has inverted the bands.", "r²SCAN+rVV10 can choose the wrong magnetic order, or give one to a crystal that really has none."], "caution": "Some of these results are doubtful; see the notes after them.", "structure": {"cell": {"a": 6.091, "b": 6.349, "c": 9.208, "beta": 107.97}, "sites": [["Cs", "2e", 0.2022, 0.25, 0.4477], ["Be", "2e", 0.1302, 0.25, 0.8431], ["U", "2e", 0.6896, 0.25, 0.9484], ["S", "2e", 0.1329, 0.25, 0.0703], ["S", "2e", 0.7926, 0.25, 0.698], ["S", "4f", 0.3294, 0.5041, 0.8096]], "relaxed_in": "r²SCAN+rVV10", "starting_structure": "a calculated one from the Alexandria database"}, "values": {"refractive_index_at_long_wavelengths": 2.81, "electronic_permittivity": 7.91, "refractive_index_at_589_nm": 2.92, "refractive_index_at_589_nm_by_polarisation": {"at 7° from c": 2.66, "at 25° from a": 2.98, "at 22° from b": 3.13}, "birefringence_at_long_wavelengths": 0.626, "birefringence_at_589_nm": 0.469, "abbe_number": null, "onset_of_direct_absorption_at_1_per_μm_eV": 1.05, "onset_above_band_gap_eV": 0.0, "onset_of_direct_absorption_at_10_per_μm_eV": 1.47, "direct_absorption_at_589_nm_per_μm": 9.6, "efficiency_of_an_ideal_solar_cell_0.5_μm_thick_by_direct_absorption_percent": 31.7}, "ground_state": {"method": "r²SCAN+rVV10", "program": "dft", "energy_above_hull_meV_per_atom": 45, "magnetic_order": "antiferromagnetic"}, "notes_on_the_results": {"notes": ["Every transition is moved up by 0.81 eV, which makes the least direct gap 1.05 eV, as in HSE06. That is also its band gap.", "The transition across r²SCAN+rVV10's least direct gap is weak: its Kane energy 2|p|²/m is 0.21 eV, as a mean over polarisations. No transition at that point up to 3.0 eV higher has a mean Kane energy of 1 eV.", "Some polarisation reaches 1 per μm at 1.05 eV, and at 1.83 eV all of them do, a spread of 0.78 eV. The first polarisation lies at 10° from a and the last nearly perpendicular to the ab plane, 83° apart.", "Up to 8 eV, the mean ε₂, smoothed by 0.1 eV, has peaks of 5.3 at 2.9 eV and 5.4 at 3.5 eV.", "Light of 589 nm lies above the direct gap, so the index there is the real part of a complex one, which we haven't tested and which can change fast with the wavelength. The mean index rises by 0.0284 from 656 to 486 nm, for an Abbe number of 68.0, which doesn't count, since the crystal absorbs at or near those wavelengths.", "Sunlight (AM1.5G) offers 45.7 mA/cm² above the band gap of 1.05 eV, of which a film 500 nm thick on a mirror, with no reflection at its front, absorbs 45.4. With only the radiative loss of a perfect absorber with that gap, a film's efficiency would be 31.7%. That is as uncertain as the absorption near the edge.", "The shift exceeds the gap that it corrects, so the strength of the absorption near the edge is uncertain. Where that absorption is strong, the index is uncertain too, even at long wavelengths. In a magnet one shift for all transitions is crude, and those within an ion's own shell, which colour many such crystals, are missing. With uranium, spin–orbit coupling could lower the edge by anything from almost nothing to about 1.2 eV, and no value from this spectrum is corrected for that. If p, d or f levels of uranium form a band edge, spin–orbit coupling mixes them, which can brighten a weak or forbidden transition, though not one that parity forbids, and can shrink the spread between polarisations. r²SCAN+rVV10 misplaces the f levels of uranium, so the transitions from or to them are unreliable."]}, "run_times": {"this_property": ["HSE06 single point with band energies, 2 runs (28 atoms, 12 k-points, bands at 7 k-points, spin-polarised): 31 to 53 min each on 32 vCPUs (Intel Xeon).", "PBEsol+U single point, 2 runs (28 atoms, 6 k-points, spin-polarised): 24 s to 4.8 min each on 4 vCPUs (Intel Xeon).", "PBEsol+U search for the lowest filling of the orbitals (28 atoms, 6 k-points, spin-polarised, light settings): 10 min on 4 vCPUs (Intel Xeon).", "r²SCAN+rVV10 single point with independent-particle optics (28 atoms, 60 k-points, 172 empty bands, k·p interpolation between the k-points, spin-polarised): 86 min on 32 vCPUs (Intel Xeon).", "r²SCAN+rVV10 single point with independent-particle optics (28 atoms, 60 k-points, 1 k-point for the optics, 83 empty bands, spin-polarised): 6.8 min on 16 vCPUs (Intel Xeon).", "Together these used 93 vCPU-hours."]}}